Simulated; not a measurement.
{"guest": "F", "face": "Cu(100)", "about": "F on the face and between the atoms under it. That bears on whether it gathers at the face of a growing film of Cu, or is buried in it.", "coverage": "1 F atom in the cell, or 1.7 on each nm²", "method": "Plane-wave PAW DFT in VASP 6.6.1, with its usual datasets at 450 eV. rev-vdW-DF2 made the structures, from the proposals of the learned potential PET-MAD. RPBE, BEEF-vdW and r²SCAN+rVV10 are single points on those, with all lengths scaled to each one's own lattice. The face is an ideal one, in a small cell with no other defect, and energies are electronic unless they say otherwise. The slab is Cu63, 10.8 Å thick with its lowest 18 atoms held, in a cell of 0.59 nm² by 24.3 Å. Its k-mesh is 3×3 for structures and 7×7 for energies, which are extrapolated from a Gaussian smearing of 0.2 eV, and have a dipole correction. The slab's runs have no spin, and each state was tested for a magnet from one start in rev-vdW-DF2. Against rev-vdW-DF2's, lengths are +2.0% in RPBE, +1.6% in BEEF-vdW, -1.0% in r²SCAN+rVV10. A depth is measured from the surface that a ball of radius 4 Å traces as it rolls over the film's nuclei. An atom is on the face where that is negative, shallow down to 2.15 Å, and deep from there to 4.3 Å.", "search": "PET-MAD relaxed 49 starts of the atom, on the face and under it, and found 7 minima that leave the other atoms on their sites. DFT relaxed the lowest few of each zone, and also started in up to three shallow holes where PET-MAD has no minimum. A zone's state is the lowest that ended there. Any structure in which whole planes of the film had slid was set aside, even if lower, since these values are for the unfaulted film. PET-MAD then tried 24 bands between near minima, and 48 pushes of the atom. A top is the highest saddle that DFT converged on the lowest route that was found between two states, and was followed down on both sides. A route may begin at any site on the face whose depth is less than −0.8 Å, since moves along the face are taken to be easier. A lower state or route may exist, and a hop this near the face needn't have the bulk's barrier. Last, as a test, each buried state with a film atom over 0.6 Å off its clean site was shaken at random, by about 0.08 Å an atom, and relaxed again. One such shake can miss an unstable state.", "known_errors": ["Our check against measurements, mostly quoted ones, had only lone atoms in pure metals, with no halogen and only two on a lattice site. It added the interstitials' zero-point energies. For the deepest H's energy against the enthalpy of solution in the bulk, in 14 cases (H), rev-vdW-DF2 was off by a mean 0.11 eV (24% of their mean size), and by 21% in the changes between them, which met our mark. The first figure is 42% in RPBE, 52% in BEEF-vdW and 23% in r²SCAN+rVV10. For the face's state against the deepest, beside the enthalpy of segregation, in 15 cases (C, S, Si and H), rev-vdW-DF2 was off by a mean 0.29 eV (23% of their mean size), and by 56% in the changes between them, which missed our mark. The first figure is 25% in RPBE, 25% in BEEF-vdW and 30% in r²SCAN+rVV10. Those on a lattice site were off by 0.70 eV (50%) and 0.75 eV (79%), against measurements that we had marked beforehand as weak.", "For the barriers against measured ones, most of which are of diffusion in the bulk and were set beside the inner hop's, in 15 cases (C, H, N and O), rev-vdW-DF2 was off by a mean 0.24 eV (18% of their mean size), and by 34% in the changes between them, which missed our mark. The first figure is 17% in RPBE, 19% in BEEF-vdW and 19% in r²SCAN+rVV10.", "In random samples, the differences between a case's states and tops moved by a mean 0.01 eV (1% of their mean size) and at most 0.10 eV, in 174 cases, with two more k-points each way in rev-vdW-DF2. Lone atoms' formation energies then moved by a mean 0.01 eV (1% of their mean size) and at most 0.14 eV, in 171 cases. The Bader charges' grid wasn't tested.", "Our DFT code, a second code with its own datasets, differed on the energies between states and tops by a mean 0.02 eV (1% of their mean size) and at most 0.14 eV, in 122 cases, and in r²SCAN+rVV10 by a mean 0.02 eV (1% of their mean size) and at most 0.15 eV, in 122 cases. It didn't repeat the formation energies.", "On lattice sites, a larger slab moved those differences in rev-vdW-DF2 by a mean 0.11 eV (13% of their mean size) and at most 0.53 eV, in 18 cases, and the formation energies by a mean 0.09 eV (5% of their mean size) and at most 0.59 eV, in 20 cases.", "Between the atoms, a larger slab moved those differences in rev-vdW-DF2 by a mean 0.08 eV (4% of their mean size) and at most 0.37 eV, in 9 cases, and the formation energies by a mean 0.05 eV (4% of their mean size) and at most 0.20 eV, in 9 cases.", "With three times the starts, on the same potential, 1 of 119 states and 1 of 15 tops were new or over 0.05 eV lower."], "states": {"on the face": {"formation_energy_eV": {"from": "HF less ½ H2, in the gas", "rev-vdW-DF2": -0.38, "RPBE": -0.16, "BEEF-vdW": -0.38, "r²SCAN+rVV10": -0.56, "range": "0.40 eV, 108% of their mean size", "signs": "agree"}, "in_rev-vdW-DF2": {"depth_Å": -1.67, "height_over_the_clean_face's_outermost_atoms_Å": 1.53, "nearest_neighbours_Å": {"Cu": [1.97, 1.97]}, "bader_charge_e": -0.69, "largest_move_of_a_film_atom_Å": 0.12, "strain_energy_of_the_film_without_its_guests_on_the_structures_mesh_eV": 0.07, "wavenumbers_cm-1": "115i 242 346", "it_and_its_neighbours_Å": "F 0.00 0.00 1.53; Cu 0.00 1.35 0.09; Cu 0.00 -1.35 0.09"}}, "shallow": "No minimum was found that leaves the other atoms on their sites. DFT's starts there ended 2 on the face.", "deep": {"formation_energy_eV": {"from": "HF less ½ H2, in the gas", "rev-vdW-DF2": 2.71, "RPBE": 2.89, "BEEF-vdW": 2.49, "r²SCAN+rVV10": 2.75, "range": "0.40 eV, 15% of their mean size", "signs": "agree"}, "energy_over_that_on_the_face_eV": {"rev-vdW-DF2": 3.09, "RPBE": 3.05, "BEEF-vdW": 2.88, "r²SCAN+rVV10": 3.32, "range": "0.44 eV, 14% of their mean size", "signs": "agree"}, "in_rev-vdW-DF2": {"depth_Å": 2.79, "height_over_the_clean_face's_outermost_atoms_Å": -3.0, "nearest_neighbours_Å": {"Cu": [1.99, 2.09, 2.09, 2.09, 2.09]}, "bader_charge_e": -0.76, "largest_move_of_a_film_atom_Å": 0.74, "strain_energy_of_the_film_without_its_guests_on_the_structures_mesh_eV": 1.64, "wavenumbers_cm-1": "253 261 312", "it_and_its_neighbours_Å": "F 0.00 0.00 -3.00; Cu 0.01 0.01 -1.02; Cu -1.42 -1.42 -3.56; Cu -1.42 1.43 -3.56; Cu 1.43 -1.42 -3.55; Cu 1.43 1.42 -3.55"}}}, "barriers": {"rates": "By transition-state theory for one atom, at kT/h over the highest in free energy of the top and the two states, with no tunnelling or count of equivalent paths. Only that atom vibrates, harmonically and as in rev-vdW-DF2, with modes under 50 cm⁻¹ raised to that. At a top it has the two modes across its own motion.", "°C": [200, 300, 400], "from the face to the deep state": {"route": "PET-MAD's route has 3 saddles, of which DFT tried the highest 2. DFT tried the tops of 3 routes.", "inward": {"barrier_eV": {"rev-vdW-DF2": 3.12, "RPBE": 3.09, "BEEF-vdW": 2.91, "r²SCAN+rVV10": 3.36, "range": "0.45 eV, 14% of their mean size"}, "rev-vdW-DF2_zero_point_change_to_the_top_eV": -0.01, "rev-vdW-DF2_prefactor_at_300_°C_per_s": "2.1e+12", "log10_rate_constant_per_s": {"rev-vdW-DF2": [-20.8, -15.0, -11.0], "RPBE": [-20.5, -14.8, -10.7], "BEEF-vdW": [-18.6, -13.2, -9.4], "r²SCAN+rVV10": [-23.4, -17.2, -12.8], "range": [4.8, 4.0, 3.4]}}, "outward": {"barrier_eV": {"rev-vdW-DF2": 0.03, "RPBE": 0.04, "BEEF-vdW": 0.03, "r²SCAN+rVV10": 0.05, "range": "0.02 eV, of values near zero"}, "rev-vdW-DF2_zero_point_change_to_the_top_eV": -0.02, "rev-vdW-DF2_prefactor_at_300_°C_per_s": "8.2e+12", "log10_rate_constant_per_s": {"rev-vdW-DF2": [12.8, 12.8, 12.9], "RPBE": [12.7, 12.8, 12.8], "BEEF-vdW": [12.8, 12.8, 12.9], "r²SCAN+rVV10": [12.6, 12.7, 12.8], "range": [0.2, 0.1, 0.1]}}, "top_in_rev-vdW-DF2": {"depth_Å": 2.54, "height_over_the_clean_face's_outermost_atoms_Å": -2.69, "nearest_neighbours_Å": {"Cu": [1.98, 2.05, 2.16, 2.16, 2.25]}, "bader_charge_e": -0.76, "largest_move_of_a_film_atom_Å": 1.06, "strain_energy_of_the_film_without_its_guests_on_the_structures_mesh_eV": 1.88, "wavenumbers_cm-1": "172 284", "it_and_its_neighbours_Å": "F 0.00 0.00 -2.69; Cu 0.50 0.51 -0.84; Cu -1.28 -1.28 -3.65; Cu 1.53 -1.24 -3.57; Cu -1.24 1.53 -3.57; Cu 1.48 1.48 -3.51"}, "minima_on_its_two_sides_in_rev-vdW-DF2": {"outer": {"is": "with one of the film's atoms moved by over 1.5 Å", "depth_Å": 1.82, "eV_against_the_top_on_the_structures_mesh": -0.26}, "inner": {"is": "deep", "depth_Å": 2.84, "eV_against_the_top_on_the_structures_mesh": -0.04}}}}, "doubts": ["Some of these results are doubtful; see the notes after them."], "notes_on_the_results": {"doubts": ["The state on the face has an imaginary mode, of 115i cm⁻¹, so a lower structure may lie near.", "The top before the deep state may be too high, as another route couldn't be settled in DFT. Its highest saddle lay under one of the two states."]}, "run_times": ["rev-vdW-DF2 single points on a crystal at several volumes in VASP (1 atoms): 406 s on 16 vCPUs (AMD EPYC).", "RPBE single points on a crystal at several volumes in VASP (1 atoms): 24 s on 16 vCPUs (AMD EPYC).", "BEEF-vdW single points on a crystal at several volumes in VASP (1 atoms): 333 s on 16 vCPUs (AMD EPYC).", "r²SCAN+rVV10 single points on a crystal at several volumes in VASP (1 atoms): 81 s on 16 vCPUs (AMD EPYC).", "a search with the learned potential PET-MAD, 5 runs (63 to 64 atoms): 19 to 880 s each on 16 vCPUs (AMD EPYC, Intel Xeon).", "rev-vdW-DF2 relaxation of a slab in VASP, with the learned potential PET-MAD choosing the steps, 15 runs (63 to 64 atoms): 388 to 4,483 s each on 16 vCPUs (AMD EPYC, Intel Xeon).", "rev-vdW-DF2 single point on a slab in VASP, with Bader's charges by critic2, 6 runs (63 to 64 atoms): 1,021 to 1,741 s each on 16 vCPUs (AMD EPYC, Intel Xeon).", "RPBE, BEEF-vdW and r²SCAN+rVV10 single points on a slab in VASP, 4 runs (63 to 64 atoms): 5,183 to 8,439 s each on 16 vCPUs (AMD EPYC, Intel Xeon).", "rev-vdW-DF2 test for spin in VASP (63 atoms): 1,705 s on 16 vCPUs (AMD EPYC).", "rev-vdW-DF2 test for spin, force constants of a guest, and single point without it in VASP, 3 runs (64 atoms): 1,973 to 2,964 s each on 16 vCPUs (AMD EPYC).", "rev-vdW-DF2 search for a saddle in VASP, with the learned potential PET-MAD choosing the steps, 6 runs (64 atoms): 1,422 to 1,967 s each on 16 vCPUs (AMD EPYC, Intel Xeon).", "rev-vdW-DF2 relaxations from a saddle's two sides in VASP, with the learned potential PET-MAD choosing the steps, 2 runs (64 atoms): 2,450 to 4,830 s each on 16 vCPUs (AMD EPYC, Intel Xeon).", "rev-vdW-DF2 relaxation of a molecule, and its single points in four functionals, in VASP, 2 runs (2 atoms): 132 to 278 s each on 16 vCPUs (AMD EPYC, Intel Xeon)."]}